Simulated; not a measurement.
{"formula": "ScMg2Co9", "space_group": "R-3m", "property": "plasma frequency and Fermi velocity", "method": {"name": "r²SCAN", "program": "The DFT code and BoltzTraP2 26.3.1", "known_error": "In our tests on 28 metals, its plasma frequencies missed the measured ones by 13% in the median and were mostly too high, most of all in the magnets Fe and FeSn, at 1.7 and 2.6 times the measured."}, "notes": ["BoltzTraP2 interpolated the bands from 1030 irreducible k-points. The sums over the Fermi surface are at 300 K, without spin–orbit coupling. The plasma frequency is Drude's, unscreened. All electrons are taken to have one mean free path λ, which isn't calculated. Correlations that make electrons heavier are left out.", "These are the figures of the magnetic order that is given, and can change much with that order.", "The remaining notes are on the crystal's structure and ground state.", "r²SCAN puts the magnetic metals Cr, Fe and Co too low in energy beside many of their compounds, so one that has been made can seem unstable, most of all where that element is among its competing phases.", "r²SCAN can give a metal moments that are too large, or that the real one lacks, and can choose the wrong order."], "values": {"plasma_frequency_eV": 4.21, "rms_fermi_velocity_1e5_m_per_s": 3.58, "resistivity_times_mean_free_path_1e-16_ohm_m2": 13.3, "lowest_plasma_frequency_eV": 3.86, "highest_plasma_frequency_eV": 4.38, "resistivity_times_mean_free_path_along_best_axis_1e-16_ohm_m2": 11.9, "resistivity_times_mean_free_path_along_worst_axis_1e-16_ohm_m2": 17.3, "spin_polarisation_of_current_percent": 66}, "structure": {"cell": {"a": 4.82, "c": 23.376}, "sites": [["Sc", "3a", 0, 0, 0], ["Mg", "6c", 0, 0, 0.1442], ["Co", "3b", 0, 0, 0.5], ["Co", "6c", 0, 0, 0.3341], ["Co", "18h", 0.1652, 0.8348, 0.2498]], "relaxed_in": "r²SCAN", "starting_structure": "a calculated one from the Alexandria database"}, "ground_state": {"method": "r²SCAN", "program": "dft", "energy_above_hull_meV_per_atom": 37, "magnetic_order": "ferromagnetic"}, "notes_on_the_results": {"notes": ["The plasma frequency is 4.38 eV in the ab plane and 3.86 along c, with a root mean square of 4.21.", "The resistivity times λ is 11.9 × 10⁻¹⁶ Ω m² in the ab plane and 17.3 along c, with a harmonic mean of 13.3.", "The mean plasma frequency is 3.84 eV for the majority spin and 1.73 eV for the minority spin, which add in squares. In these sums the two spins have 0.16 and 0.53 states per eV and atom, with root-mean-square velocities of 6.79 and 1.68 × 10⁵ m/s. With one relaxation time, the current's spin polarisation is 66%, in favour of the majority spin."]}, "run_times": {"this_property": ["r²SCAN single point with band energies, 9 runs (12 atoms, 700 k-points, spin-polarised): from 28 s (bands at 343 k-points) to 92 s (bands at 320 k-points) on 16 vCPUs, summing to 6.6 min.", "BoltzTraP2, band interpolation and Boltzmann transport, 4 runs (12 atoms, 19 bands): from 17 s (396 irreducible k-points) to 24 s (1,030 irreducible k-points) on 4 vCPUs (AMD EPYC), summing to 81 s.", "Together these used 1.8 vCPU-hours."]}}